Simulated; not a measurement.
{"material": "amorphous Si₀.₈Nb₀.₂O₂.₁ on Si", "family": "amorphous insulators on silicon, germanium and other cubic channels", "design": {"channel": "Si", "host": "Si", "guest": "Nb", "share": 0.2, "nitrogen": 0}, "what": "band alignment of amorphous Si₀.₈Nb₀.₂O₂.₁ and Si(001), as the mean of 10 stacks", "method": "A stack is periodic, with two abrupt interfaces on Si(001), and has no native oxide, interlayer, hydrogen or fixed charge. The insulator has just enough extra anions to take the electrons of the faces' cut bonds. The insulator was melted and quenched between the faces by the learned potential PET-MAD, with every mass set to 25 u, under restraints that keep the channel whole, its back bonds free of anions, the anions apart and the film unpolarised. Then r²SCAN relaxed it for up to about eight steps at one k-point, with the channel's inner planes held, and lined up the two sides by the potentials at their atoms. The insulator's edges are medians over 6 cells of the glass alone, which PET-MAD quenched and r²SCAN relaxed. They are from PBE0 with 1/ε∞ of exact exchange, in one snapshot of PET-MAD's zero-point and 300 K vibrations. The channel's edges are HSE06's at r²SCAN's lattice, with the valence edge raised as spin–orbit coupling raises r²SCAN's. The code is our DFT code, but for the channel's lattice and spin–orbit shift and the glass's ε∞, which are VASP's. The optical permittivity is from r²SCAN in VASP.", "check_against_measurements": {"summary": "This method failed its check, against internal photoemission from one group on 12 channels and photoemission from seven groups on silicon. Between channels, a change in the insulator's conduction edge over the channel's valence edge was 0.68 eV off (root mean square), where 0.5 was allowed and predicting no change gives 0.70. A change of insulator was 0.69 eV off for electrons, against 0.64, and 0.87 for holes, against 0.92. Without silica, both were about twice as far off as predicting no change. Against internal photoemission, the conduction edges of insulators other than silica lay 0.5 eV too low on silicon, on average, and 0.5 eV too high on germanium. Barriers for holes were 0.7 eV too high on average, and Al₂O₃'s and HfO₂'s on silicon 0.9 to 2.3 eV too high. Nine of the alloy channels weren't compared, SiGe among them. The channel's gap, which the barrier for electrons subtracts, is unchecked, as are the density, the permittivity and the bonds.", "properties": {}}, "caveats": ["The potential feels no long-range field, and it sets where the ions near the interface end up, and so the interface's dipole. Melting eight pairs again in r²SCAN moved their mean barriers by up to 0.7 eV, and the standard errors leave that out.", "A stack has a gap if r²SCAN gives it over 0.3 eV at its one k-point. The others are averaged in, and the mean is unsound if they are the majority.", "By our own rule, a cell is partly crystallised if its cations' strongest Bragg peak is over half a perfect crystal's. Glassy ones have 0.15 to 0.4 of it, and some lie between.", "The hybrid's gaps of these glasses can miss those of real films by about 2 eV either way. Silica's is 9.9 eV against a measured 8.9 (Afanas'ev and Stesmans, 2000)."], "against_photoemission": "This very pair wasn't compared. In the check's SiO₂ on Si, the insulator's conduction edge over the channel's valence edge is 0.11 eV below the median of 3 series of measurements (whose values span 0.2 eV), and the barrier for holes is 1.13 eV above the median of 5 series of measurements (whose values span 0.5 eV). This design may miss by another amount.", "percent_of_stacks_with_a_gap": 40.0, "channel_gap_ev": 1.117, "values": {"electron_barrier_ev": null, "hole_barrier_ev": null, "insulator_gap_ev": 7.525, "density_g_cm3": 2.675, "optical_permittivity": 2.501}, "standard_errors_of_sampling": {"electron_barrier_ev": 0.15, "hole_barrier_ev": 0.165, "insulator_gap_ev": 0.162, "density_g_cm3": 0.024, "optical_permittivity": 0.014}, "standard_deviation_between_stacks_ev": 0.386, "with_the_glass_edges_from": {"r2scan": {"electron_barrier_ev": null, "hole_barrier_ev": null}, "hse06": {"electron_barrier_ev": null, "hole_barrier_ev": null}, "dielectric_dependent_pbe0_at_rest": {"electron_barrier_ev": null, "hole_barrier_ev": null}}, "partly_crystallised_but_counted_with_the_rest": {"stacks": "0 of 10", "cells_of_the_glass": "0 of 6"}, "definitions": "The barrier for holes is the channel's valence edge less the insulator's, and that for electrons is the insulator's conduction edge less the channel's. By our own rule, the glass's valence edge passes over one filled level for every 20 anions, which in oxides usually puts it 0.2 to 0.7 eV under the highest, and with nitrogen can put it further. Its conduction edge passes over up to as many empty levels that are spread over fewer than ten atoms.", "notes_on_the_results": {"why_null": "Most of this design's stacks have no gap, so charge can cross their interfaces and pin the line-up. The mean barriers are left null, as are those of each stack with no gap."}, "run_times": ["r²SCAN and HSE06 on the channel's crystal in our DFT code (8 atoms): 26 s on 16 vCPUs (Intel Xeon).", "melt, quench and vibrations of the glass with PET-MAD, 6 runs (124 atoms): 2,899 to 3,081 s each on 4 vCPUs (AMD EPYC).", "r²SCAN relaxation of the glass in our DFT code, 6 runs (124 atoms): 140 to 520 s each on 16 vCPUs (AMD EPYC, Intel Xeon).", "levels of the glass in our DFT code, once with HSE06 and twice with dielectric-dependent PBE0, 6 runs (124 atoms): 265 to 949 s each on 16 vCPUs (AMD EPYC, Intel Xeon).", "melt and quench of the insulator on the channel with PET-MAD, 10 runs (228 atoms): 912 to 1,240 s each on 16 vCPUs (AMD EPYC).", "r²SCAN relaxation of the stack in our DFT code, 10 runs (228 atoms): 105 to 507 s each on 16 vCPUs (AMD EPYC, Intel Xeon)."]}